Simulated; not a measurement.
{"material": "amorphous Al₂O₃", "defect": "Rh in place of Al", "method": "These results are calculated by density functional theory, in the hybrid HSE06 unless a key names another functional. The film is modelled by 6 periodic cells, with no surface, which were chosen from 8 for a low energy and a wide gap. First the learned potential PET-MAD-S 1.6 quenched them from the melt at about 60 K/ps, with springs to keep hot anions from pairing. r²SCAN then aged each by keeping whichever of over 100 local disturbances lowered it, and r²SCAN+rVV10 relaxed it to zero stress. Plain r²SCAN then relaxed its atoms once more. Each site is a random Al atom of a cell. The film only relaxes about the defect, and isn't melted or annealed with it, so an impurity that was there during growth may be bonded otherwise. Our plane-wave PAW DFT code relaxed each charge at fixed volume and spin, first in r²SCAN (500 eV) from distorted starts and from the neighbouring charges' structures, and then in HSE06 (450 eV) from the best of those, at the k-point (¼, ¼, ¼), with Γ too for the band edges. Spin–orbit coupling and zero-point motion are left out. Charged cells have Kumagai and Oba's correction, and vertical levels that of Gake et al., both in our own code, with the film's dielectric constants from perturbation theory in r²SCAN, at Γ in one to three of its cells.", "known_error": "In our tests, mostly on vacancies, H and main-group guests in oxides and nitrides, a site's thermodynamic level in HSE06 moved by 0.05 eV in VASP at the same structures (root mean square), by 0.2 in a cell four times as large, and by 0.2 with 60% more starts, which moved a mean of six sites by 0.1. Most hardly moved, and a few by 1 eV or more. Those starts moved HSE06's vertical levels by 0.4 eV, and formation energies in both HSE06 and r²SCAN by 0.2, apart from two sites in Si₃N₄. Where we compared them, HSE06's gaps of such cells lay from about 1.5 eV under measured ones (SiO₂ and AlN) to about 1 over (Nb₂O₅), so whether a level near an edge is in a real film's gap isn't settled.", "check_against_measurements": "In HSE06, eleven vertical levels in amorphous oxides were 0.9 eV from measured absorption, photoemission and detrapping energies (root mean square), which misses our bar of 0.6, though an absorption also has the attraction that these leave out. The error in a change was 1.2 eV, against 2.1 for predicting none. HSE06's thermodynamic levels in two silicate glasses failed against redox potentials in melts: under 80% of pairs were in order, and changes were worse than predicting none. A melt compensates each charge and these cells don't, and the errors follow the defect's charge, by about 1 eV for each unit.", "definitions": "A level is the Fermi level at which two relaxed charges are equal in energy, whatever barrier lies between them. A vertical level keeps the atoms of its first charge, and has no attraction between electron and hole. Each method's edges are its own highest filled and lowest empty levels of the same cell with nothing added. They can be tail states, and they and the film's own traps can lie on the miscoordinated atoms that a fast quench leaves. U is the level at which a charge gains an electron less that at which it loses one. It is given only at sites where every carrier is on or beside the defect, and the spin on the Rh changes in both steps with no bond between anions made or broken, so its mean needn't be the difference of the mean levels. A carrier counts as spread if under about half of it lies in a sphere of 15 atoms' volume. So small a cell can't hold a shallow, hydrogen-like state. A state with no unpaired electron is spin-restricted. Each method has its own state of each charge, which is the lowest that it found, except that one with a spread carrier has to be 0.7 eV lower to count, and one with a carrier trapped elsewhere 0.5 eV. Charges that weren't tried can be lower, as the film itself can trap further carriers. A bond is any contact within 0.45 Å of the covalent radii's sum that no third atom bridges at over 80°. Formation energies have the Fermi level at the method's own valence edge, and exchange atoms with fcc Rh and fcc Al. They leave out what the glass itself gained, where undoing the defect shows a gain. If the Rh held all the change, its formal valence would be the charge plus 3. An atom's spin or share is that in its Voronoi cell.", "charges_tried": ["+1", "0", "−1", "−2"], "site": "2 of 6", "place_angstrom": [1.35, 7.0, 5.89], "bonds_of_the_Al_that_was_there_in_r2scan": "O at 1.77, O at 1.81, O at 1.83, O at 1.88, O at 1.89 Å", "the_host_cells_atoms_by_number_of_bonds_in_r2scan": {"Al": {"4": 15, "5": 23, "6": 6}, "O": {"3": 53, "4": 13}}, "structure_before_relaxing_made_from_the_r2scan_host": {"lattice_angstrom": [[10.613, 0.201, -0.081], [0.205, 10.437, 0.081], [-0.082, 0.079, 10.507]], "positions_angstrom": {"Al1": [0.09, 1.56, 0.84], "Al2": [10.36, 4.73, 2.03], "Al3": [6.08, 9.12, 5.41], "Al4": [9.08, 7.19, 0.72], "Al5": [10.92, 10.19, 6.19], "Al6": [1.1, 4.56, 4.69], "Al7": [6.62, 8.23, 0.24], "Al8": [9.06, 8.56, 5.36], "Al9": [1.17, 6.33, 0.69], "Al10": [4.14, 3.89, 6.07], "Al11": [7.08, 5.2, 1.77], "Al12": [8.58, 2.74, 2.85], "Al13": [2.58, 0.48, 10.49], "Al14": [9.51, 4.34, 10.03], "Al15": [2.22, 7.5, 3.26], "Al16": [2.23, 0.08, 2.8], "Al17": [2.49, 2.92, 2.47], "Al18": [5.13, 1.25, 6.06], "Al19": [7.21, 7.86, 8.08], "Al20": [0.53, 5.56, 7.91], "Al21": [8.42, 10.6, 7.16], "Al22": [1.73, 3.21, 9.79], "Al23": [7.7, 0.56, 4.2], "Al24": [4.94, 3.39, 0.65], "Al25": [4.23, 6.46, 1.15], "Al26": [4.42, 6.78, 4.52], "Al27": [8.57, 10.39, 1.24], "Al28": [3.4, 0.84, 7.99], "Al29": [3.11, 9.39, 5.75], "Al30": [7.22, 7.48, 3.51], "Al31": [3.38, 5.25, 9.05], "Al32": [4.31, 8.61, 8.99], "Al33": [5.32, 0.55, 1.58], "Al34": [9.28, 2.84, 5.79], "Al35": [0.6, 8.96, 0.97], "Al36": [8.89, 1.88, 8.99], "Al37": [0.77, 8.59, 8.83], "Al38": [8.07, 4.79, 7.88], "Al39": [5.87, 0.5, 9.29], "Al40": [1.98, 2.05, 5.36], "Al41": [5.67, 2.74, 3.42], "Al42": [5.21, 6.2, 7.2], "Al43": [8.29, 5.3, 4.63], "O44": [8.32, 8.74, 7.01], "O45": [2.55, 9.13, 3.89], "O46": [5.61, 7.96, 4.1], "O47": [4.9, 7.86, 0.37], "O48": [7.68, 9.16, 4.2], "O49": [2.32, 1.61, 3.64], "O50": [1.3, 4.11, 2.92], "O51": [4.42, 4.56, 7.69], "O52": [2.65, 3.84, 5.13], "O53": [8.09, 3.51, 9.12], "O54": [4.93, 5.49, 5.53], "O55": [3.56, 0.18, 1.6], "O56": [6.92, 5.65, 3.52], "O57": [7.93, 7.68, 9.81], "O58": [6.89, 6.04, 7.9], "O59": [4.64, 10.19, 5.4], "O60": [0.76, 0.08, 1.77], "O61": [8.58, 7.0, 4.72], "O62": [9.1, 1.82, 7.19], "O63": [3.36, 1.94, 6.51], "O64": [9.35, 4.43, 3.54], "O65": [6.83, 9.94, 0.89], "O66": [7.57, 0.63, 8.7], "O67": [8.4, 4.39, 6.17], "O68": [5.33, 2.82, 5.15], "O69": [6.1, 9.01, 8.99], "O70": [10.71, 7.76, 10.08], "O71": [4.14, 6.87, 8.51], "O72": [3.13, 7.54, 5.64], "O73": [3.75, 6.57, 2.88], "O74": [10.49, 2.8, 9.6], "O75": [10.85, 8.54, 5.49], "O76": [1.85, 2.16, 0.93], "O77": [9.48, 8.92, 1.32], "O78": [8.15, 2.31, 4.53], "O79": [1.4, 6.33, 4.22], "O80": [1.78, 4.55, 8.55], "O81": [2.77, 6.14, 10.64], "O82": [0.5, 5.4, 6.19], "O83": [0.35, 2.83, 5.37], "O84": [1.73, 7.82, 1.67], "O85": [5.88, 7.9, 6.69], "O86": [1.59, 0.27, 5.76], "O87": [7.36, 7.29, 1.71], "O88": [10.36, 6.49, 1.81], "O89": [0.6, 4.6, 0.35], "O90": [8.48, 0.91, 2.59], "O91": [5.16, 1.19, 7.84], "O92": [9.6, 5.42, 8.55], "O93": [9.32, 0.88, 0.03], "O94": [9.36, 10.47, 5.44], "O95": [4.26, 3.12, 2.33], "O96": [1.21, 7.22, 7.77], "O97": [6.96, 3.41, 2.33], "O98": [9.81, 3.02, 1.61], "O99": [6.74, 0.37, 5.86], "O100": [2.28, 1.61, 9.1], "O101": [5.49, 5.13, 0.93], "O102": [5.94, 1.0, 3.18], "O103": [5.6, 1.76, 0.26], "O104": [8.56, 5.19, 0.74], "O105": [3.3, 9.5, 7.62], "O106": [3.5, 3.78, 10.14], "O107": [4.25, 10.33, 9.73], "O108": [1.6, 9.6, 10.1], "O109": [10.49, 9.99, 7.86], "Rh110": [1.35, 7.0, 5.89]}}, "gap_in_hse06_ev": 5.55, "gap_in_r2scan_ev": 4.45, "levels": [{"charges": "+1/0", "above_valence_edge_in_hse06_ev": 1.19, "below_conduction_edge_in_hse06_ev": 4.36, "above_valence_edge_in_r2scan_ev": 0.58}, {"charges": "0/−1", "above_valence_edge_in_hse06_ev": 3.01, "below_conduction_edge_in_hse06_ev": 2.54, "above_valence_edge_in_r2scan_ev": 2.25}, {"charges": "−1/−2", "above_valence_edge_in_hse06_ev": 4.87, "below_conduction_edge_in_hse06_ev": 0.69, "above_valence_edge_in_r2scan_ev": 3.98}], "vertical_levels": [{"from_charge": "+1", "to_charge": "0", "above_valence_edge_in_hse06_ev": 2.58, "below_conduction_edge_in_hse06_ev": 2.97}, {"from_charge": "0", "to_charge": "+1", "above_valence_edge_in_hse06_ev": 0.07, "below_conduction_edge_in_hse06_ev": 5.48}, {"from_charge": "0", "to_charge": "−1", "above_valence_edge_in_hse06_ev": 4.37, "below_conduction_edge_in_hse06_ev": 1.18}, {"from_charge": "−1", "to_charge": "0", "above_valence_edge_in_hse06_ev": 1.67, "below_conduction_edge_in_hse06_ev": 3.88}, {"from_charge": "−1", "to_charge": "−2", "above_valence_edge_in_hse06_ev": 6.34, "below_conduction_edge_in_hse06_ev": -0.78, "notes_on_hse06": ["Here it lies within the conduction band."]}, {"from_charge": "−2", "to_charge": "−1", "above_valence_edge_in_hse06_ev": 2.58, "below_conduction_edge_in_hse06_ev": 2.97}], "u_by_charge_in_hse06_ev": {"0": 1.82, "−1": 1.85}, "states_in_hse06": [{"charge": "+1", "unpaired_electrons": 1, "carriers": "on or beside the defect", "lowest_of_the_charges_tried_at_fermi_levels": "below 1.19 eV", "formation_energy_in_r2scan_ev": 6.93, "correction_included_in_hse06_ev": 0.37, "bonds_of_the_added_Rh": "O at 1.86, O at 1.87, O at 1.90, O at 1.97, O at 2.03 Å", "atoms_with_most_spin": [{"atom": "Rh110", "spin": 0.62}, {"atom": "O82", "spin": 0.19, "from_the_added_atom_angstrom": 1.9, "bonds": "Al at 1.80, Rh at 1.87, Al at 1.98 Å"}, {"atom": "O72", "spin": 0.11, "from_the_added_atom_angstrom": 2.0, "bonds": "Al at 1.87, Al at 1.87, Rh at 1.97 Å"}], "other_minima": [{"uncorrected_energy_over_this_in_hse06_ev": 0.4, "unpaired_electrons": 3}], "unpaired_electrons_tried_in_either_method": [1, 3, 5], "starts": {"HSE06": 2, "r²SCAN": 13}, "largest_force_ev_per_angstrom": 0.018, "relaxed_positions_of_atoms_that_moved_over_0.15_angstrom": {"Al6": [0.92, 4.49, 4.59], "Al12": [8.52, 2.57, 2.76], "O56": [7.09, 5.61, 3.52], "O64": [9.73, 4.64, 3.76], "O72": [3.28, 7.58, 5.56], "O96": [1.2, 7.24, 7.95], "O98": [9.86, 3.0, 1.75]}}, {"charge": "0", "unpaired_electrons": 0, "carriers": "on or beside the defect", "lowest_of_the_charges_tried_at_fermi_levels": "above 1.19 eV and below 3.01 eV", "formation_energy_in_r2scan_ev": 7.5, "bonds_of_the_added_Rh": "O at 1.91, O at 1.93, O at 1.98, O at 2.04, O at 2.07 Å", "other_minima": [{"uncorrected_energy_over_this_in_hse06_ev": 0.35, "unpaired_electrons": 2}], "unpaired_electrons_tried_in_either_method": [0, 2, 4], "starts": {"HSE06": 2, "r²SCAN": 12}, "largest_force_ev_per_angstrom": 0.021, "relaxed_positions_of_atoms_that_moved_over_0.15_angstrom": {"Al26": [4.6, 6.75, 4.43], "O72": [3.41, 7.64, 5.49], "O79": [1.54, 6.25, 4.18], "O82": [0.24, 5.43, 6.16], "O96": [1.22, 7.19, 8.0], "Rh110": [1.6, 6.87, 5.99]}}, {"charge": "−1", "unpaired_electrons": 1, "carriers": "on or beside the defect", "lowest_of_the_charges_tried_at_fermi_levels": "above 3.01 eV and below 4.87 eV", "formation_energy_in_r2scan_ev": 9.76, "correction_included_in_hse06_ev": 0.06, "bonds_of_the_added_Rh": "O at 1.95, O at 2.06, O at 2.06, O at 2.10, O at 2.17 Å", "atoms_with_most_spin": [{"atom": "Rh110", "spin": 0.8}, {"atom": "O75", "spin": 0.1, "from_the_added_atom_angstrom": 2.2, "bonds": "Al at 1.74, Al at 1.74, Rh at 2.17 Å"}], "other_minima": [{"uncorrected_energy_over_this_in_hse06_ev": 1.02, "unpaired_electrons": 3}], "unpaired_electrons_tried_in_either_method": [1, 3], "starts": {"HSE06": 2, "r²SCAN": 14}, "largest_force_ev_per_angstrom": 0.016, "relaxed_positions_of_atoms_that_moved_over_0.15_angstrom": {"Al26": [4.63, 6.74, 4.41], "O46": [5.74, 8.02, 4.03], "O72": [3.53, 7.62, 5.52], "O79": [1.63, 6.2, 4.18], "O82": [0.26, 5.36, 6.14], "O96": [1.25, 7.17, 8.05], "Rh110": [1.7, 6.82, 6.03]}}, {"charge": "−2", "unpaired_electrons": 2, "carriers": "on or beside the defect", "lowest_of_the_charges_tried_at_fermi_levels": "above 4.87 eV", "formation_energy_in_r2scan_ev": 13.73, "correction_included_in_hse06_ev": 0.48, "bonds_of_the_added_Rh": "O at 2.08, O at 2.13, O at 2.19, O at 2.19, Al at 2.43 Å", "atoms_with_most_spin": [{"atom": "Rh110", "spin": 1.61}, {"atom": "O79", "spin": 0.1, "from_the_added_atom_angstrom": 2.2, "bonds": "Al at 1.70, Al at 1.72, Rh at 2.19 Å"}], "other_minima": [{"uncorrected_energy_over_this_in_hse06_ev": 0.06, "unpaired_electrons": 0}], "unpaired_electrons_tried_in_either_method": [0, 2, 4], "starts": {"HSE06": 2, "r²SCAN": 13}, "largest_force_ev_per_angstrom": 0.036, "relaxed_positions_of_atoms_that_moved_over_0.15_angstrom": {"Al3": [5.94, 9.13, 5.48], "Al5": [11.07, 10.08, 6.26], "Al6": [1.2, 4.79, 4.75], "Al8": [9.22, 8.43, 5.41], "Al9": [1.19, 6.32, 0.87], "Al13": [2.59, 0.36, 10.4], "Al15": [2.59, 7.55, 3.47], "Al17": [2.39, 3.03, 2.5], "Al20": [0.44, 5.48, 7.71], "Al21": [8.69, 10.52, 7.29], "Al23": [8.01, 0.46, 4.31], "Al26": [5.05, 6.67, 4.23], "Al30": [7.56, 7.63, 3.45], "Al31": [3.26, 5.27, 8.97], "Al33": [5.24, 0.53, 1.43], "Al35": [0.65, 8.91, 1.14], "Al37": [0.65, 8.51, 8.97], "Al41": [5.53, 2.68, 3.32], "Al43": [8.14, 5.26, 4.71], "O45": [2.47, 9.29, 3.89], "O46": [6.0, 8.18, 4.01], "O48": [8.34, 9.15, 3.97], "O50": [1.19, 4.2, 3.0], "O54": [5.07, 5.45, 5.5], "O56": [6.77, 5.79, 3.53], "O64": [9.08, 4.47, 3.49], "O67": [8.2, 4.29, 6.2], "O70": [10.69, 7.76, 10.3], "O72": [3.8, 7.71, 5.07], "O73": [4.05, 6.62, 2.75], "O79": [1.7, 6.38, 4.33], "O82": [0.12, 5.09, 6.09], "O83": [0.33, 2.61, 5.37], "O84": [1.8, 7.77, 1.86], "O86": [1.69, 0.29, 5.9], "O88": [10.29, 6.54, 1.95], "O94": [9.5, 10.53, 5.63], "O95": [4.16, 3.24, 2.27], "O96": [1.03, 7.1, 8.07], "O99": [6.77, 0.22, 5.69], "O102": [5.69, 0.99, 3.02], "Rh110": [2.12, 7.25, 6.29]}}]}